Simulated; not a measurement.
{"formula": "ZrNb3In2C2", "space_group": "P3m1", "property": "electric field gradients and quadrupole couplings", "method": {"name": "r²SCAN", "program": "dft", "known_error": "In our tests on 74 crystals, 83 quadrupole couplings of various elements lay typically 10% from the measured ones, and within 25% four times in five, though small ones can be far off."}, "notes": ["The gradients are for atoms at rest. Vzz is the tensor's principal value of largest size. A coupling is the size of eQVzz/h, for the isotope's tabulated quadrupole moment Q (Stone, IAEA, INDC(NDS)-0833, 2021). A site's number counts its element's sites in the structure's order.", "Spin–orbit coupling is left out, which can move the gradients at and beside In. In our tests it moved some heavy elements' by next to nothing, and Bi's in Bi₂Se₃ by over half."], "structure": {"cell": {"a": 3.212, "c": 14.651}, "sites": [["Zr", "1a", 0, 0, 0], ["Nb", "1a", 0, 0, 0.339], ["Nb", "1b", "1/3", "2/3", 0.5001], ["Nb", "1b", "1/3", "2/3", 0.829], ["In", "1a", 0, 0, 0.6645], ["In", "1b", "1/3", "2/3", 0.1742], ["C", "1c", "2/3", "1/3", 0.4192], ["C", "1c", "2/3", "1/3", 0.9101]], "relaxed_in": "r²SCAN", "starting_structure": "a calculated one, made by putting other elements into a structure from the Materials Project or the Crystallography Open Database and relaxing it with the learned potential PET-OMat"}, "values": {"sites": {"Zr": {"Vzz_1e21_V_per_m2": 4.79, "asymmetry": 0.0, "isotope": "91Zr", "quadrupole_coupling_size_MHz": 20.4, "highest_NQR_line_MHz": 6.11}, "Nb1": {"Vzz_1e21_V_per_m2": 2.27, "asymmetry": 0.0, "isotope": "93Nb", "quadrupole_coupling_size_MHz": 17.6, "highest_NQR_line_MHz": 2.93}, "Nb2": {"Vzz_1e21_V_per_m2": 3.42, "asymmetry": 0.0, "isotope": "93Nb", "quadrupole_coupling_size_MHz": 26.5, "highest_NQR_line_MHz": 4.41}, "Nb3": {"Vzz_1e21_V_per_m2": 2.57, "asymmetry": 0.0, "isotope": "93Nb", "quadrupole_coupling_size_MHz": 19.9, "highest_NQR_line_MHz": 3.32}, "In1": {"Vzz_1e21_V_per_m2": -22.0, "asymmetry": 0.0, "Vzz_axis": "along c", "isotope": "115In", "quadrupole_coupling_size_MHz": 410, "highest_NQR_line_MHz": 68.3}, "In2": {"Vzz_1e21_V_per_m2": -22.5, "asymmetry": 0.0, "Vzz_axis": "along c", "isotope": "115In", "quadrupole_coupling_size_MHz": 420, "highest_NQR_line_MHz": 70.1}, "C1": {"Vzz_1e21_V_per_m2": 0.06, "asymmetry": 0.0}, "C2": {"Vzz_1e21_V_per_m2": 0.16, "asymmetry": 0.0}}}, "ground_state": {"method": "r²SCAN", "program": "dft", "energy_above_hull_meV_per_atom": 13, "magnetic_order": "none"}, "notes_on_the_results": {"notes": ["By Löwdin's projections, In1's p orbital along the axis of Vzz holds 0.98 electrons, and the two across it 0.63 each on average; In2's p orbital along the axis of Vzz holds 1.01 electrons, and the two across it 0.64 each on average. These counts move charge from anions to cations, so they compare only between sites with like neighbours, and to about 0.03 electron. In our tests such counts followed large changes of a gradient, but not always those of about 10%.", "At Zr, Nb1, Nb2, Nb3, C1 and C2, a coarser mesh of k-points may change the gradient by up to a quarter, or by 0.04 × 10²¹ V/m² where it is small."]}, "run_times": {"this_property": ["r²SCAN single point with electric field gradients, 2 runs (8 atoms): 14 s (1,800 k-points) and 26 s (3,528 k-points) on 16 vCPUs (AMD EPYC).", "r²SCAN single point (8 atoms, 900 k-points): 34 s on 4 vCPUs (AMD EPYC).", "Together these used 13 vCPU-minutes."]}}